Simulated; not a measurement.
{"formula": "TaNi14Al", "space_group": "P4/mmm", "property": "magnetic moments under pressure", "method": {"name": "r²SCAN, from cells of slightly less and more volume with the shape and atoms relaxed, at 0 K", "program": "dft", "known_error": "In our tests of r²SCAN on three strongly magnetic metals, the net moment's fall with pressure was within 12% of the measured one in two of them, but three times too small in YFe₂, and in 29 crystals whose d ln m/d ln V was 1 or more, another meta-GGA found no magnetic order in half, and typically differed by a factor of two in the rest."}, "notes": ["The values leave out spin–orbit coupling.", "The remaining notes are on the crystal's structure and ground state.", "r²SCAN can give a metal moments that are too large, or that the real one lacks, and can choose the wrong order."], "caution": "Some of these results are doubtful; see the notes after them.", "values": {"log_moment_slope_with_log_volume": 1.04, "hydrostatic_bulk_modulus_GPa": 218}, "structure": {"cell": {"a": 5.002, "c": 7.053}, "sites": [["Ta", "1a", 0, 0, 0], ["Ni", "1b", 0, 0, 0.5], ["Ni", "1d", 0.5, 0.5, 0.5], ["Ni", "2e", 0, 0.5, 0.5], ["Ni", "2f", 0, 0.5, 0], ["Ni", "8r", 0.2522, 0.2522, 0.2572], ["Al", "1c", 0.5, 0.5, 0]], "relaxed_in": "r²SCAN", "starting_structure": "a calculated one from the Alexandria database"}, "ground_state": {"method": "r²SCAN", "program": "dft", "energy_above_hull_meV_per_atom": 49, "magnetic_order": "ferromagnetic"}, "notes_on_the_results": {"notes": ["With 2% less and more volume (steps of 0.02 in ln V), and the shape and atoms relaxed, in the same magnetic order, the pressure changes by +4.56 and −4.16 GPa, which is a bulk modulus of 218 GPa. Each 1% of volume changes a by 0.34% and c by 0.33%.", "The integral of the spin density's size, which is 0.53 μB per atom, changes by −2.13% when squeezed and by +2.03% when stretched, so d ln m/d ln V is 1.04. The net moment changes by −0.100 and +0.090 μB per formula unit.", "Its elastic constants didn't settle whether the structure is mechanically stable, and these results are for it with its symmetry kept."]}, "run_times": {"this_property": ["r²SCAN relaxation in a fixed cell, 7 runs (16 atoms, 490 k-points, spin-polarised): from 28 s (1 step) to 93 s (3 steps) on 16 vCPUs (Intel Xeon), summing to 8.2 min."]}}